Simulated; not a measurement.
{"formula": "MnSbO4", "space_group": "I4_1md", "property": "Bader charges", "method": {"name": "r²SCAN+U (U = 1.7 eV on Mn), with Bader's analysis of the density", "program": "our DFT code", "known_error": "In our tests on over 100 crystals, our DFT code's and VASP's mean charges of an element differed by 0.01 e in the median, and by about 0.3 e at most, in perchlorates, where our DFT code's match a calculation with all the electrons."}, "notes": ["Sites are numbered by element in the order of the structure's list, and are given only where an element's atoms differ by 0.05 e or more.", "A Bader charge is not an oxidation state: in a salt it's usually smaller, and in an alloy it also counts how the atoms share the space.", "Our own script averages the atoms' charges, and gives any maximum of the density on a bond between two like atoms of a non-metal or metalloid to those atoms.", "The values leave out spin–orbit coupling.", "The remaining notes are on the crystal's structure and ground state.", "In our tests on oxides, the gap in r²SCAN with a U missed measured ones by 0.5 eV on average, and was about as often too wide as too narrow.", "r²SCAN+U can choose the wrong magnetic order, or give one to a crystal that really has none."], "caution": "The crystal's structure or ground state is in some doubt; see the notes after the results.", "structure": {"cell": {"a": 6.464, "c": 6.311}, "sites": [["Mn", "4a", 0, 0, 0], ["Sb", "4a", 0, 0, 0.4839], ["O", "8b", 0, 0.202, 0.2487], ["O", "8b", 0, 0.1926, 0.7307]], "relaxed_in": "r²SCAN+U (U = 1.7 eV on Mn)", "starting_structure": "a calculated one from the Alexandria database"}, "values": {"mean_charges_e": {"Mn": 1.9, "Sb": 3.11, "O": -1.25}, "charges_of_unlike_sites_e": {"O1": -1.22, "O2": -1.28}, "mean_basin_volumes_Å3": {"Mn": 8.0, "Sb": 8.9, "O": 12.3}}, "ground_state": {"method": "r²SCAN+U", "program": "our DFT code", "energy_above_hull_meV_per_atom": 12, "magnetic_order": "ferromagnetic"}, "notes_on_the_results": {"notes": ["The remaining notes are on the crystal's structure and ground state.", "The crystal lies 12 meV per atom above another structure of this formula, one built by analogy with a form of CrSbO₄, in space group Cmmm.", "The gap depends on the magnetic order: on the k-points of the final runs in r²SCAN+U, an order with opposed spins at +6.5 meV per Mn has a gap about 0.4 eV wider than the given order's.", "A distortion to a lower symmetry strains the crystal by up to 1.5% and shifts atoms by up to 0.04 Å, which is averaged out in the structure that is given.", "r²SCAN+U can leave a compound of trivalent Mn without a gap, and in another magnetic order, where the real one is an insulating antiferromagnet.", "The search for its ground state included starts in which octahedra of Mn had been given a Jahn–Teller distortion, and the lowest state came from those. Other distortions weren't searched for, so the crystal may be unstable against one.", "Its competing phases had fewer starts in their searches, so one with Mn may have a lower state too, which would raise the energy above the hull."]}, "run_times": {"this_property": ["Our DFT code, r²SCAN+U single point with Bader charges (12 atoms, 768 k-points, spin-polarised): 87 s on 16 vCPUs (Intel Xeon)."]}}